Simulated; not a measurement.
{"formula": "AuSbSe", "space_group": "Cm", "property": "orbital make-up of the electronic states", "method": {"name": "r²SCAN+rVV10, with Löwdin's projections of the states", "program": "our DFT code", "known_error": "In our tests on 61 crystals, our DFT code and VASP agreed within 0.05 eV on a centre and 1 point on a share nine times in ten, but another choice of orbitals often changes a share by 10 to 60% of itself, and typically moves a centre by 0.1 eV, or by 0.3 for an early metal's d and 0.7 for a metal's p."}, "notes": ["Our DFT code projects the states on free atoms' orbitals, made orthogonal by Löwdin's method, and our own script averages over energy, so counts and shares are approximate.", "A shell's centre is the mean energy of the middle 80% of its filled states, over all its element's atoms, and its marks are the means around their 10% and 90% points. Its count includes its share of the bonds, so a formally empty shell has one too.", "Energies are from the Fermi level, and states are counted down to −12 eV, or −17 for Sb 5s, Sb 5p and Se 4p. A shell may have gaps between its marks, so its centre is a mean and needn't be a level. Weight in a distant band can pull a mark far out, and the centre too.", "Densities of states are of both spins, and are converged to about 5%, except beside narrow peaks and in dips. Those at the Fermi level are averaged over about 0.1 eV, so beside a steep edge they take in its tail.", "The rest of the states lies in shells that aren't named, such as most elements' outer s, or in no orbital, as between the atoms. Most metals' empty p shells aren't projected on, so their neighbours' counts and shares take in part of that weight.", "These states are calculated without spin–orbit coupling, which would split Au 5d, Sb 5p and Se 4p."], "caution": "The crystal's structure or ground state is in some doubt; see the notes after the results.", "values": {"filled_shells": {"Au 5d": {"electrons_per_atom": 9.5, "centre_eV": -5.0, "lower_mark_eV": -6.2, "upper_mark_eV": -3.4}, "Sb 5s": {"electrons_per_atom": 1.9, "centre_eV": -9.27, "lower_mark_eV": -11.5, "upper_mark_eV": -3.0}, "Sb 5p": {"electrons_per_atom": 3.0, "centre_eV": -3.71, "lower_mark_eV": -7.7, "upper_mark_eV": -0.9}, "Se 4p": {"electrons_per_atom": 4.5, "centre_eV": -3.8, "lower_mark_eV": -6.8, "upper_mark_eV": -1.4}}, "states_at_the_fermi_level_per_eV_per_atom": 0.22, "mean_states_per_eV_per_atom_in_ranges_from_the_fermi_level": {"−1.5 to 0 eV": 0.28, "−0.3 to 0 eV": 0.18, "0 to 0.3 eV": 0.25, "0 to 1.5 eV": 0.39}, "shares_at_the_fermi_level_percent": {"Sb 5p": 52, "Se 4p": 25, "Au 5d": 9, "Sb 5s": 4, "the rest": 10}, "states_at_the_fermi_level_per_eV_per_atom_of_its_element": {"Au 5d": 0.058, "Sb 5s": 0.026, "Sb 5p": 0.34, "Se 4p": 0.16}}, "structure": {"cell": {"a": 7.718, "b": 3.954, "c": 4.793, "beta": 91.77}, "sites": [["Au", "2a", 0, 0, 0], ["Sb", "2a", 0.3626, 0, 0.3007], ["Se", "2a", 0.6118, 0, 0.6946]], "relaxed_in": "r²SCAN+rVV10", "starting_structure": "a calculated one from the Alexandria database"}, "ground_state": {"method": "r²SCAN+rVV10", "program": "our DFT code", "energy_above_hull_meV_per_atom": 38, "magnetic_order": "none"}, "notes_on_the_results": {"notes": ["Within 1.5 eV of the Fermi level the density of states, per eV and atom and averaged over about 0.1 eV, is highest (0.52) at the upper end of that range. Within 1.5 eV of the Fermi level it is lowest (0.17) at −0.20 eV.", "The remaining notes are on the crystal's structure and ground state.", "Another structure of this formula, one built by analogy with a form of AuSbTe, in space group C2/c, lies 37 meV per atom below the crystal."]}, "run_times": {"this_property": ["Our DFT code, r²SCAN+rVV10 single point with density of states (3 atoms, 800 k-points, 5,054-point k-mesh for the density of states): 25 s on 16 vCPUs (AMD EPYC)."]}}